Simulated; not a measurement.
{"formula": "Ba3Sr4Ca5", "space_group": "P-1", "property": "orbital make-up of the electronic states", "method": {"name": "r²SCAN, with Löwdin's projections of the states", "program": "our DFT code", "known_error": "In our tests on 61 crystals, our DFT code and VASP agreed within 0.05 eV on a centre and 1 point on a share nine times in ten, but another choice of orbitals often changes a share by 10 to 60% of itself, and typically moves a centre by 0.1 eV, or by 0.3 for an early metal's d and 0.7 for a metal's p."}, "notes": ["Our DFT code projects the states on free atoms' orbitals, made orthogonal by Löwdin's method, and our own script averages over energy, so counts and shares are approximate."], "caution": "Some of these results are doubtful; see the notes after them.", "values": {"filled_shells": null, "shares_at_the_fermi_level_percent": null}, "structure": {"cell": {"a": 7.266, "b": 10.262, "c": 10.347, "alpha": 65.11, "beta": 71.28, "gamma": 70.99}, "sites": [["Ba", "1a", 0, 0, 0], ["Ba", "2i", 0.2422, 0.3618, 0.6298], ["Sr", "2i", 0.0452, 0.3088, 0.1448], ["Sr", "2i", 0.1503, 0.8535, 0.4071], ["Ca", "1d", 0.5, 0, 0], ["Ca", "2i", 0.3981, 0.5871, 0.145], ["Ca", "2i", 0.4565, 0.8629, 0.6933]], "relaxed_in": "r²SCAN", "starting_structure": "a calculated one from the Alexandria database"}, "ground_state": {"method": "r²SCAN", "program": "our DFT code", "energy_above_hull_meV_per_atom": 60, "magnetic_order": "ferromagnetic", "kind_of_order_is_decided_in_this_method": false}, "notes_on_the_results": {"notes": ["A run for this analysis departs from the ground state's: a moment differs by 0.26 μB. So one of the two isn't converged, or they are in different states. For that reason its figures, which follow, don't count as the crystal's values. Filled states per atom, of the shells that this analysis covers, with their centre, and in brackets their mean energies around the 10% and the 90% mark: Ba 5p, 6.0 electrons at −14.66 eV (−14.81 to −14.40). Energies are from the Fermi level, and states are counted down to −17 eV. A shell may have gaps between its marks, and a little weight in a distant band can pull either one far out.", "A run for this analysis departs from the ground state's: a moment differs by 0.26 μB. So one of the two isn't converged, or they are in different states. For that reason its figures, which follow, don't count as the crystal's values. States at the Fermi level, per eV and per atom of each element: Ba 5d 1.070, Sr 4d 0.794 and Ca 3d 0.568. So the states there are 27% Ba 5d, 26% Sr 4d, 24% Ca 3d and 23% in other orbitals. The d shells of Ba, Sr and Ca are wide enough to take in part of their neighbours' states, so their shares can be too high. All the states, of both spins, per eV and atom: 1.002 at the Fermi level. Below it they average 1.023 over 0.3 eV and 0.877 over 1.5 eV, and above it 1.165 and 1.766. Within 1.5 eV of the Fermi level, and averaged over about 0.1 eV, that density is highest (2.26) at +0.90 eV. It is lowest (0.62) at −1.40 eV.", "The remaining notes are on the crystal's structure and ground state.", "The magnetic order is undecided, since no order with opposed spins was tried. DFT often gives a metal weak moments that the real one lacks, so this one's may not be real."]}, "run_times": {"this_property": ["Our DFT code, r²SCAN single point with density of states, 4 runs (12 atoms, 96 k-points, 560-point k-mesh for the density of states, spin-polarised): 17 min to 1.8 h each on 16 vCPUs (AMD EPYC), summing to 4.0 h.", "Our DFT code, r²SCAN single point with density of states, 4 runs (12 atoms, 288 k-points, 560-point k-mesh for the density of states, spin-polarised): 13 to 72 min each on 32 vCPUs (Intel Xeon), summing to 2.9 h.", "Together these used 155 vCPU-hours.", "Of these, the runs added for the analysis of the shells (methods run: r²SCAN) used 74 vCPU-hours.", "Of these, the runs added for the analysis of the Fermi level (methods run: r²SCAN) used 81 vCPU-hours.", "A calculation may also rest on runs that weren't added for it."]}}